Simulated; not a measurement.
{"formula": "BaSr2Bi2", "space_group": "P-3m1", "property": "large polarons", "method": {"name": "r²SCAN+rVV10, by Fröhlich's model and Feynman's solution of it, from the band masses, the Born charges and the vibrations at Γ, with the response to a field in r²SCAN", "program": "dft", "known_error": "In our tests on six simple semiconductors and halides, the electrons' coupling lay within 20% of the value that follows from measurements in five (listed by Devreese, arXiv:cond-mat/0004497) and was half of it in CuCl (whose measured phonon we took from memory), and holes, edges of d or f bands and compounds of Pb, Bi or Po weren't tested."}, "notes": ["Spin–orbit coupling is left out. Where an edge is made of the levels of Bi, other than s levels, it can change that carrier's mass severalfold, and the other values change with the mass.", "Masses are in electron masses, at the polar phonons' energy from each band edge, and α is the Fröhlich coupling. The model leaves out short-range forces, which can trap a carrier whatever its α.", "The remaining notes are on the crystal's structure and ground state.", "Without spin–orbit coupling, the gap in r²SCAN+rVV10 of a compound of Pb, Bi or Po can be far wider than the real one, as it is in PbTe and Bi₂Te₃.", "With spin–orbit coupling a gap in r²SCAN+rVV10 is usually too narrow, so it needn't be nearer the real one than the gap without."], "caution": "Some of these results are doubtful; see the notes after them.", "structure": {"cell": {"a": 5.523, "c": 8.289}, "sites": [["Ba", "1a", 0, 0, 0], ["Sr", "2d", "1/3", "2/3", 0.3486], ["Bi", "2d", "1/3", "2/3", 0.768]], "relaxed_in": "r²SCAN+rVV10", "starting_structure": "a calculated one from the Alexandria database"}, "values": {"electron_frohlich_coupling": null, "electron_polaron_binding_meV": null, "electron_polaron_mass_m_e": null, "hole_frohlich_coupling": 1.72, "hole_polaron_binding_meV": 24, "hole_polaron_mass_m_e": 0.9, "mean_longitudinal_polar_phonon_meV": 14}, "ground_state": {"method": "r²SCAN+rVV10", "program": "dft", "energy_above_hull_meV_per_atom": 6, "magnetic_order": "none"}, "notes_on_the_results": {"notes": ["ε∞ is 7.89 and ε₀ is 13.9, and 1/ε∞ − 1/ε₀, as a mean over directions, is 0.0548. The longitudinal polar modes that screen most lie between 10 and 17 meV.", "Electrons, at M: the conductivity mass is 0.59, and α uses ⟨√m⟩² = 0.60. Summed over the polar modes, α is 1.34, and with a mean phonon of 14 meV the length √(ħ/2mω) is 21.4 Å. The polaron is bound by 18.9 meV, and its mass is 0.76. None of these numbers for the electrons counts as a value, since in r²SCAN+rVV10 another valley at Γ, or a flat stretch of the band, lies within 0.05 eV of their edge, and the model leaves that out.", "Holes, at Γ: the conductivity mass is 0.48, and α uses ⟨√m⟩² = 1.0. Summed over the polar modes, α is 1.72, and with a mean phonon of 14 meV the length √(ħ/2mω) is 16.5 Å. The polaron is bound by 24.4 meV, and its mass is 0.90. With the band's anisotropy, the coupling adds to the polaron's mass, to first order, as α = 3.24 would in a round band. By direction and band, the masses run from about 0.13 to 5.2 or more, so one mass stands for them only roughly.", "Each band within 0.12 eV of an edge is calculated out to 0.4 Å⁻¹ from it, and interpolated smoothly between the calculated directions. The conductivity mass is from the carriers' mean squared speed in those bands, by Boltzmann's weights. Their kT is set to two fifths of the phonons' energy, so that a parabolic band's current would be carried at that energy.", "For the coupling and the range of masses, a band is taken as a parabola in each direction, which understates α and the polaron's mass where it flattens further out. Where it doesn't reach the phonons' energy, the parabola is fitted where it comes nearest to that, and is rough. In the coupling, a split-off band counts by its Boltzmann factor at 300 K, or is left out if it's over 0.04 eV away and flat in some direction. A polaron's mass is the conductivity mass times the factor that Feynman's whole solution gives for the ellipsoid that best fits its band.", "With so narrow a calculated gap, ε∞ and a light band's mass can be far off, and the polarons' values with them."]}, "run_times": {"this_property": ["r²SCAN+rVV10 finite-difference Γ-point phonons with their ground state (5 atoms, 144 k-points): 21 s on 16 vCPUs (AMD EPYC).", "r²SCAN DFPT permittivity and Born charges with their ground state (5 atoms, 144 k-points, 384-point k-mesh for the density and further k-points of its own for the field's response): 26 s on 16 vCPUs (AMD EPYC).", "r²SCAN+rVV10 single point with band energies, 5 runs (5 atoms, 48 k-points): from 6 s (bands at 3 k-points) to 12 s (bands at 56 k-points) on 4 vCPUs (AMD EPYC), summing to 44 s.", "Together these used 15 vCPU-minutes."]}}